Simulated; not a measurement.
{"formula": "YNbRu2", "space_group": "Fm-3m", "property": "orbital make-up of the electronic states", "method": {"name": "r²SCAN, with Löwdin's projections of the states", "program": "our DFT code", "known_error": "In our tests on 61 crystals, our DFT code and VASP agreed within 0.05 eV on a centre and 1 point on a share nine times in ten, but another choice of orbitals often changes a share by 10 to 60% of itself, and typically moves a centre by 0.1 eV, or by 0.3 for an early metal's d and 0.7 for a metal's p."}, "notes": ["Our DFT code projects the states on free atoms' orbitals, made orthogonal by Löwdin's method, and our own script averages over energy, so counts and shares are approximate.", "A shell's centre is the mean energy of the middle 80% of its filled states, over all its element's atoms, and its marks are the means around their 10% and 90% points. Its count includes its share of the bonds, so a formally empty shell has one too.", "Energies are from the Fermi level, and states are counted down to −12 eV, or −17 for Y 4d and Nb 4d. A shell may have gaps between its marks, so its centre is a mean and needn't be a level. Weight in a distant band can pull a mark far out, and the centre too.", "Densities of states are of both spins, and are converged to about 5%, except beside narrow peaks and in dips. Those at the Fermi level are averaged over about 0.1 eV, so beside a steep edge they take in its tail.", "The rest of the states lies in shells that aren't named, such as most elements' outer s, or in no orbital, as between the atoms. Most metals' empty p shells aren't projected on, so their neighbours' counts and shares take in part of that weight.", "The d shell of Y is wide enough to take in part of the neighbours' states, so its weight in the filled states and at the Fermi level can be too high."], "structure": {"cell": {"a": 6.522}, "sites": [["Y", "4a", 0, 0, 0], ["Nb", "4b", 0.5, 0.5, 0.5], ["Ru", "8c", 0.25, 0.25, 0.25]], "relaxed_in": "r²SCAN", "starting_structure": "a calculated one from the Open Quantum Materials Database"}, "values": {"filled_shells": {"Y 4d": {"electrons_per_atom": 2.2, "centre_eV": -2.99, "lower_mark_eV": -4.5, "upper_mark_eV": -1.2}, "Nb 4d": {"electrons_per_atom": 3.9, "centre_eV": -2.86, "lower_mark_eV": -4.3, "upper_mark_eV": -0.9}, "Ru 4d": {"electrons_per_atom": 7.3, "centre_eV": -2.72, "lower_mark_eV": -4.1, "upper_mark_eV": -1.4}}, "states_at_the_fermi_level_per_eV_per_atom": 0.17, "mean_states_per_eV_per_atom_in_ranges_from_the_fermi_level": {"−1.5 to 0 eV": 0.57, "−0.3 to 0 eV": 0.15, "0 to 0.3 eV": 0.33, "0 to 1.5 eV": 1.25}, "shares_at_the_fermi_level_percent": {"Ru 4d": 54, "Nb 4d": 27, "Y 4d": 9, "the rest": 10}, "states_at_the_fermi_level_per_eV_per_atom_of_its_element": {"Y 4d": 0.058, "Nb 4d": 0.18, "Ru 4d": 0.19}}, "ground_state": {"method": "r²SCAN", "program": "our DFT code", "energy_above_hull_meV_per_atom": 68, "magnetic_order": "none"}, "notes_on_the_results": {"notes": ["Within 1.5 eV of the Fermi level the density of states, per eV and atom and averaged over about 0.1 eV, is highest (1.84) at +1.40 eV. Within 1.5 eV of the Fermi level it is lowest (0.12) at −0.10 eV.", "The remaining notes are on the crystal's structure and ground state.", "The crystal lies 68 meV per atom above another structure of this formula, one from OQMD in space group P4/mmm."]}, "run_times": {"this_property": ["Our DFT code, r²SCAN single point with density of states (4 atoms, 10×10×10 k-mesh, 17×17×17 k-mesh for the density of states): 16 s on 4 vCPUs (Intel Xeon)."]}}